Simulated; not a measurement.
{"formula": "CoPO4", "space_group": "Pnma", "property": "lattice thermal conductivity", "of": {"temperature_K": 600}, "method": {"name": "the phonons' Boltzmann equation with three-phonon, four-phonon and isotope scattering but none by spins, and wave-like tunnelling between branches, on forces from r²SCAN+U", "program": "The DFT code, phono3py 4.13 and FourPhonon 1.3, with our own scripts for the force constants", "known_error": "In our test of r²SCAN near 300 K on 7 crystals with such strongly damped phonons, it was typically a factor of 1.4 from the measured value, and mostly too low. None of those was a metal or a magnet, or held hydrogen."}, "notes": ["The crystal is taken as perfectly ordered, and any mixing of its elements on one kind of site, as in a solid solution, would usually lower the conductivity, and greatly if their masses differ widely.", "The conductivity is a mean over directions, for the perfect lattice as it is at 0 K, whether or not that survives to this temperature.", "The force constants were fitted to the forces in 58 randomly displaced supercells, with Born charges found by perturbation theory with PBEsol+U, on the crystal as relaxed in that, with a U of 3.32 eV on Co.", "The forces are those of the antiferromagnetic state that was calculated, at 0 K. Heat that the spins carry is left out, and so is their scattering of phonons. That scattering would lower the lattice's part, above all where the spins are disordered. In our test at 300 K, MnF₂, MnO and MnTe, and NiO and Fe₂O₃ with a U, came out at 0.7 to 1.4 times their measured conductivities, but Cr₂O₃ at 3.4 times.", "The strongest bonds set the cubic forces' share, which says little of a loosely held atom.", "The carriers' medians are weighted by the heat that each mode carries, and that of the free path needn't be the product of the other two. These medians follow whichever modes still carry the heat, so more scattering can raise them.", "Branches are counted from the lowest at each wavevector.", "The phonons' mesh has 315 wavevectors, and a listed mode's share of the heat is that of all its equivalent wavevectors together. The modes nearest Γ also stand for the longer waves that the mesh misses, so their shares, and those of the lowest frequencies, depend on the mesh.", "Tunnelling between branches is in the conductivity, and is left out of the shares of the heat and of the medians.", "The grains' walls are taken to scatter every phonon. The values by axis within one grain have the bulk crystal's tunnelling.", "An element's sites are numbered in the order in which the structure lists them.", "The heat capacity and the diffusivity too are the vibrations' alone.", "Wavevectors q are in the reciprocal axes of the conventional cell.", "The remaining notes are on the crystal's structure and ground state.", "In our tests on oxides, the gap in r²SCAN with a U missed measured ones by 0.5 eV on average, and was about as often too wide as too narrow.", "r²SCAN+U can choose the wrong magnetic order, or give one to a crystal that really has none."], "caution": "Some of these results are doubtful; see the notes after them.", "values": {"conductivity_W_per_m_K": 3.5, "conductivity_by_axis_W_per_m_K": {"a": 3.6, "b": 3.1, "c": 3.6}, "isotopically_pure_conductivity_W_per_m_K": 3.5, "conductivity_in_100_nm_grains_W_per_m_K": 2.8, "conductivity_by_axis_within_one_100_nm_grain_W_per_m_K": {"a": 3.0, "b": 2.6, "c": 2.9}, "frequency_below_which_heat_is_carried_in_100_nm_grains_cm-1": {"50%": 87, "90%": 239}, "percent_of_heat_by_the_lowest_three_branches_in_100_nm_grains": 66, "lattice_thermal_diffusivity_mm2_per_s": 1.1, "isochoric_heat_capacity_MJ_per_m3_K": 3.23, "heat_carriers": {"median_free_path_nm": 13, "median_speed_km_per_s": 3.5, "median_lifetime_ps": 3.9, "percent_of_heat_capacity_that_carries_half_the_heat": 0.8}, "frequency_below_which_heat_is_carried_cm-1": {"50%": 72, "90%": 200}, "percent_of_heat_by_frequency_cm-1": {"0 to 50": 31, "50 to 100": 37, "100 to 150": 18, "150 to 200": 4, "200 to 250": 2, "250 to 300": 1, "300 to 350": 1, "350 to 400": 1, "over 400": 4}, "percent_of_heat_by_branch": {"1": 22, "2": 27, "3": 23, "4": 4, "5": 6, "6": 2, "7 to 72": 15}, "modes_that_carry_the_most_heat": [{"branch": 2, "at": "q = (1/5, 0, 1/9)", "equivalent_wavevectors": 4, "frequency_cm-1": 38, "speed_km_per_s": 3.6, "lifetime_ps": 31, "percent_of_heat": 4.1}, {"branch": 3, "at": "q = (0, 0, 1/9)", "equivalent_wavevectors": 2, "frequency_cm-1": 48, "speed_km_per_s": 6.0, "lifetime_ps": 18, "percent_of_heat": 4.0}, {"branch": 2, "at": "q = (0, 1/7, 0)", "equivalent_wavevectors": 2, "frequency_cm-1": 30, "speed_km_per_s": 3.7, "lifetime_ps": 38, "percent_of_heat": 3.4}, {"branch": 3, "at": "q = (1/5, 0, 0)", "equivalent_wavevectors": 2, "frequency_cm-1": 46, "speed_km_per_s": 5.2, "lifetime_ps": 18, "percent_of_heat": 2.6}, {"branch": 2, "at": "q = (1/5, 0, 0)", "equivalent_wavevectors": 2, "frequency_cm-1": 26, "speed_km_per_s": 3.6, "lifetime_ps": 35, "percent_of_heat": 2.6}, {"branch": 3, "at": "q = (1/5, 0, 1/9)", "equivalent_wavevectors": 4, "frequency_cm-1": 64, "speed_km_per_s": 5.3, "lifetime_ps": 8.3, "percent_of_heat": 2.4}, {"branch": 1, "at": "q = (1/5, 1/7, 1/9)", "equivalent_wavevectors": 8, "frequency_cm-1": 48, "speed_km_per_s": 3.4, "lifetime_ps": 9.4, "percent_of_heat": 2.1}, {"branch": 3, "at": "q = (1/5, 1/7, 1/9)", "equivalent_wavevectors": 8, "frequency_cm-1": 72, "speed_km_per_s": 4.7, "lifetime_ps": 4.7, "percent_of_heat": 2.0}], "heat_capacity_weighted_anharmonic_linewidth_percent_of_frequency": 4.3, "cubic_forces_at_classical_thermal_displacements_percent_of_harmonic": 19, "four_phonon_percent_of_heat_carrying_phonons_scattering": 10, "tunnelling_percent_of_conductivity": 15}, "structure": {"cell": {"a": 9.592, "b": 5.819, "c": 4.8}, "sites": [["Co", "4c", 0.2312, 0.25, 0.0508], ["P", "4c", 0.4079, 0.25, 0.6133], ["O", "4c", 0.066, 0.25, 0.8465], ["O", "4c", 0.3781, 0.25, 0.301], ["O", "8d", 0.161, 0.5434, 0.2651]], "relaxed_in": "r²SCAN+U (U = 2.3 eV on Co)", "starting_structure": "a calculated one from the Materials Project"}, "ground_state": {"method": "r²SCAN+U", "program": "dft", "energy_above_hull_meV_per_atom": 53, "magnetic_order": "antiferromagnetic", "kind_of_order_is_decided_in_this_method": false}, "notes_on_the_results": {"notes": ["The conductivity would be 11% higher without four-phonon scattering, and unchanged in the relaxation-time approximation.", "Our own correction for the longest sound waves, which phono3py's mesh samples poorly, gives 13% of the conductivity.", "Tunnelling isn't calculated again for the mean values without four-phonon scattering, with one isotope of each element and in grains, but is held at 0.53 W/(m K).", "By the fitted force constants, the lowest optical mode at Γ is 75 cm⁻¹, moving the atoms mostly along c, with 43% of its kinetic energy on O (29% on O3 and 13% on O2), 38% on Co and 19% on P; and the lowest mode of the waves that double the cell, at q = (1/2, 0, 0), is 52 cm⁻¹, moving the atoms mostly along c, with 41% of its kinetic energy on O (23% on O3 and 11% on O2), 38% on Co and 21% on P.", "At 600 K its phonons are strongly damped. Heat then also shifts their frequencies, which is left out, and can change the value by a third or more.", "A separate calculation of its harmonic spectrum, by frozen waves, found no imaginary mode at its own wavevectors.", "The remaining notes are on the crystal's structure and ground state.", "Another structure of this formula, one from the Materials Project in space group Cmcm, lies 38 meV per atom below the crystal."]}, "run_times": {"this_property": ["Drawing of randomly displaced supercells: 2 s on 4 vCPUs (AMD EPYC).", "r²SCAN+U single point, 62 runs (spin-polarised): from 48 s (72 atoms, 12 k-points) to 5.6 min (96 atoms, 6 k-points) on 16 vCPUs (AMD EPYC), summing to 1.9 h.", "PBEsol+U single point, 4 runs (24 atoms, spin-polarised): from 9 s (24 k-points, light settings) to 17 s (36 k-points) on 4 vCPUs (AMD EPYC), summing to 52 s.", "PBEsol+U single point (24 atoms, 144 k-points, spin-polarised): 19 s on 16 vCPUs (AMD EPYC).", "PBEsol+U search for the lowest filling of the orbitals, 2 runs (24 atoms, 12 k-points, spin-polarised, light settings): 11 to 31 s each on 4 vCPUs (AMD EPYC).", "PBEsol+U relaxation (24 atoms, 36 k-points, spin-polarised, 7 steps): 16 s on 16 vCPUs (AMD EPYC).", "PBEsol+U single point with band energies, 2 runs (24 atoms, 144 k-points, spin-polarised): 20 s (bands at 20 k-points) and 32 s (bands at 94 k-points) on 16 vCPUs (AMD EPYC).", "PBEsol+U DFPT permittivity and Born charges with their ground state (24 atoms, 80 k-points, 320-point k-mesh for the field's response in a reduced basis, spin-polarised): 6.7 min on 16 vCPUs (AMD EPYC).", "phono3py and FourPhonon, phonon Boltzmann transport with three-phonon scattering and randomly sampled four-phonon processes, after a fit of force constants to given forces (24 atoms, 315 three-phonon q-points): 6.5 min on 16 vCPUs (Intel Xeon).", "Together these used 35 vCPU-hours."]}}